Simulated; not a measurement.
{"formula": "Cu2Cr3SbS8", "space_group": "R-3m", "property": "relaxed structure and formation energy", "method": {"name": "r²SCAN", "program": "dft", "known_error": "On magnetic metals in our tests, it missed measured formation enthalpies by 0.08 eV per atom and volumes by 2% on average. Its competing phases and elements may have used one too. Put on one zero, their energies agreed within 0.13 meV per atom in nine of ten, but about one magnetic run in fifty ended in another state."}, "notes": ["A learned potential took the relaxation's first steps, and DFT finished it. No distortion of lower symmetry was looked for, except any that an order of spins or orbitals brings, so the crystal may be unstable against one.", "The values with spin–orbit coupling rest on a further run, with no atom moved and the spins started along c. All the others leave it out.", "The hull is built from a list of measured and predicted phases of these elements, in the same method. Most of those were relaxed by a learned potential and then loosely by DFT, which in a few left the potential's cell as it was.", "In our tests the cohesive energies of 22 transition metals missed by 0.4 eV per atom on average, and a compound carries its elements' errors in proportion.", "A label such as S1 counts that element's sites, in the structure's order.", "Our list of phases has no other structure of this formula, so none was compared.", "The relaxed crystal is itself among the listed phases, one from the Materials Project.", "r²SCAN can give a metal moments that are too large, or that the real one lacks, and can choose the wrong order."], "caution": "Some of these results are doubtful; see the notes after them.", "structure": {"cell": {"a": 7.051, "c": 17.534}, "sites": [["Cu", "6c", 0, 0, 0.3702], ["Cr", "9d", 0.5, 0, 0.5], ["Sb", "3a", 0, 0, 0], ["S", "6c", 0, 0, 0.2406], ["S", "18h", 0.162, 0.838, 0.0898]], "relaxed_in": "r²SCAN", "before_relaxation": {"source": "a calculated one from the Materials Project", "space_group": "R-3m", "cell": {"a": 7.053, "c": 17.802}, "sites": [["Cu", "6c", 0, 0, 0.3701], ["Cr", "9d", 0.5, 0, 0.5], ["Sb", "3a", 0, 0, 0], ["S", "6c", 0, 0, 0.2411], ["S", "18h", 0.1616, 0.8384, 0.0921]]}}, "values": {"formation_energy_eV_per_atom": -0.767, "energy_above_hull_meV_per_atom": 0, "cohesive_energy_eV_per_atom": 3.94, "band_gap_eV": 0.0, "states_at_fermi_level_per_eV_per_atom": 0.03, "unenhanced_sommerfeld_coefficient_mJ_per_K2_per_mol_of_atoms": 0.06, "density_g_per_cm3": 4.36, "volume_Å3_per_atom": 17.98, "magnetic_order": "antiferromagnetic", "kind_of_order_is_decided_in_this_method": true, "net_moment_μB_per_formula_unit": 0.0, "formation_energy_with_spin_orbit_eV_per_atom": -0.765, "band_gap_with_spin_orbit_eV": 0.0, "states_at_fermi_level_with_spin_orbit_per_eV_per_atom": 0.019, "dimensions_of_bonding": 3, "is_polar": false, "nearest_neighbours_Å": {"Cu–S": 2.27, "Cr–S": 2.41, "Sb–S": 2.53}, "neighbours": {"Cu": "4 S (1 at 2.27 and 3 at 2.29 Å) [CuS₄ tetrahedron, angles 105 to 114°]", "Cr": "6 S (2 at 2.41 and 4 at 2.42 Å) [CrS₆ octahedron, angles 86 to 94°]", "Sb": "6 S at 2.53 Å [SbS₆ octahedron, angles 85 to 95°]", "S1": "1 Cu at 2.27 Å and 3 Cr at 2.41 Å", "S2": "1 Cu at 2.29 Å, 2 Cr at 2.42 Å and 1 Sb at 2.53 Å"}, "shortest_distances_of_other_pairs_Å": {"Cr–Cr": 3.53, "Cr–Sb": 3.56}, "lowest_mixture_of_other_formulas": [{"formula": "CuCr2S4", "space_group": "Fd-3m", "share_of_atoms": 0.75, "formation_energy_eV_per_atom": -0.89, "structure_is_from": "the Materials Project"}, {"formula": "Sb2S3", "space_group": "Pnma", "share_of_atoms": 0.139, "formation_energy_eV_per_atom": -0.304, "structure_is_from": "the Materials Project"}, {"formula": "Cu9Sb4S12", "space_group": "R3", "share_of_atoms": 0.099, "formation_energy_eV_per_atom": -0.347, "structure_is_by_analogy": true}, {"formula": "S", "share_of_atoms": 0.012}], "energy_above_that_mixture_meV_per_atom": -23}, "notes_on_the_results": {"notes": ["The states at the Fermi level are averaged over about 0.1 eV. Its bands overlap so little that this average may be what gives it most of them, so they and the Sommerfeld coefficient are only rough.", "Through its 4 S, Cu shares corners with 9 Cr and 3 Sb. Through its 6 S, Cr shares edges with 4 Cr and 2 Sb, and corners with 6 Cu. Through its 6 S, Sb shares edges with 6 Cr, and corners with 6 Cu.", "The formation energy is relative to fcc Cu, antiferromagnetic bcc Cr, rhombohedral Sb and orthorhombic S₈.", "Any gap is under 0.05 eV, as the valence and conduction bands touch or nearly do.", "With spin–orbit coupling it has no gap, as the valence and conduction bands touch. Without it there is none, as they touch.", "Its bands, in r²SCAN, touch or overlap only slightly, and that functional can close a real gap."]}, "run_times": {"relaxation_and_ground_state": ["The learned potential PET-OMat, first guess at the structure, which DFT may not use (14 atoms): 9 s on 4 vCPUs (AMD EPYC).", "r²SCAN single point, 2 runs (14 atoms): 12 s (50 k-points, spin-polarised) and 12 s (6×6×6 k-mesh, light settings) on 4 vCPUs (AMD EPYC).", "r²SCAN single point, 10 runs (spin-polarised): from 11 s (14 atoms, 6×6×6 k-mesh, light settings) to 44 s (28 atoms, 108 k-points, light settings) on 16 vCPUs (AMD EPYC), summing to 3.9 min.", "r²SCAN relaxation, 2 runs (spin-polarised): 17 s (14 atoms, 196 k-points, 6 steps) and 20 s (28 atoms, 108 k-points, 4 steps) on 16 vCPUs (AMD EPYC).", "r²SCAN single point with band energies, 2 runs (28 atoms, 196 k-points, spin-polarised): 22 s (bands at 10 k-points) and 46 s (bands at 68 k-points) on 16 vCPUs (AMD EPYC).", "r²SCAN single point with density of states (28 atoms, 32 k-points, 256-point k-mesh for the density of states, spin-polarised): 34 s on 16 vCPUs (AMD EPYC).", "r²SCAN+SOC single point with density of states (28 atoms, 32 k-points, 256-point k-mesh for the density of states): 7.0 min on 16 vCPUs (AMD EPYC).", "r²SCAN+SOC single point with band energies (28 atoms, 32 k-points, bands at 11 k-points): 6.7 min on 16 vCPUs (AMD EPYC).", "Together these used 5.3 vCPU-hours."]}}